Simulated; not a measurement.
{"material": "amorphous Fe₅₅P₂₄Co₂₁", "nominal_atomic_percent": {"Co": 21.0, "Fe": 55.0, "P": 24.0}, "how_its_cells_were_made": "The learned potential PET-OMat-S 1.0 cooled 4 melts of about 100 atoms (starting temperature 1500 to 1800 K) at 16 to 20 K/ps, with its pressure corrected to DFT's, to 45% of their starting temperature, and then to 300 K in a few ps. VASP, in r²SCAN at one k-point, with collinear spin from a ferromagnetic start, then relaxed each glass's atoms and volume at 0 K. So fast a quench leaves more disorder than a real glass has, and the composition may really crystallise or unmix.", "cell": "Number 4 of 4. One cell's values scatter about the glass's.", "atoms_in_the_cell": {"Co": 21, "Fe": 56, "P": 25}, "structure": {"method": "A learned potential's quench, relaxed in r²SCAN by VASP.", "cubic_cell_side_angstrom": 10.555, "positions_angstrom": {"Co": [[5.58, 6.11, 0.97], [5.11, 10.43, 1.75], [1.17, 6.01, 0.43], [3.74, 5.66, 10.18], [9.9, 8.55, 4.85], [3.9, 4.14, 1.86], [9.8, 2.08, 6.01], [4.79, 6.95, 4.12], [2.14, 10.22, 6.59], [8.31, 6.68, 9.11], [7.31, 5.93, 2.87], [10.09, 5.01, 7.58], [4.08, 4.42, 4.67], [0.75, 0.86, 0.17], [7.0, 10.21, 8.54], [5.47, 1.78, 8.13], [2.28, 2.41, 1.57], [10.15, 9.49, 9.79], [6.16, 5.44, 9.33], [1.41, 8.63, 0.75], [8.56, 8.16, 2.62]], "Fe": [[10.06, 9.81, 1.74], [0.09, 8.96, 7.32], [5.73, 8.1, 2.24], [3.2, 3.19, 7.06], [2.36, 7.97, 7.62], [9.74, 7.51, 0.59], [1.11, 9.99, 3.73], [1.72, 8.19, 5.23], [1.9, 2.41, 9.31], [1.39, 4.02, 5.47], [4.39, 1.78, 3.73], [5.32, 9.93, 4.12], [5.21, 4.56, 7.34], [9.61, 2.98, 9.02], [3.31, 8.67, 3.06], [9.05, 4.5, 4.89], [3.69, 0.85, 10.21], [6.15, 3.74, 1.06], [0.09, 3.23, 3.45], [2.59, 10.49, 1.64], [7.07, 3.31, 8.97], [0.37, 6.04, 4.68], [6.65, 7.82, 7.36], [8.92, 7.15, 6.61], [7.44, 3.27, 6.5], [2.18, 5.06, 8.34], [4.01, 8.59, 0.38], [4.34, 6.89, 8.3], [4.45, 3.39, 9.62], [6.31, 1.5, 0.03], [10.54, 3.54, 0.75], [8.34, 3.73, 2.46], [0.74, 7.62, 2.75], [4.4, 9.6, 8.19], [7.13, 8.44, 4.81], [6.83, 1.16, 5.33], [3.23, 6.7, 1.72], [1.59, 4.92, 2.58], [4.33, 0.81, 6.15], [7.64, 9.59, 0.59], [9.83, 5.64, 2.4], [0.3, 7.29, 8.97], [6.08, 7.87, 9.75], [0.05, 0.81, 8.09], [8.12, 5.06, 0.43], [6.54, 3.62, 4.12], [4.15, 8.63, 5.96], [6.73, 1.54, 2.73], [8.41, 9.99, 6.46], [1.64, 1.55, 4.93], [2.93, 5.98, 6.18], [8.9, 0.09, 4.09], [1.98, 9.81, 9.2], [7.02, 5.74, 5.45], [8.88, 0.85, 10.07], [9.09, 1.46, 1.98]], "P": [[0.77, 3.15, 7.44], [6.04, 9.92, 6.51], [7.21, 9.89, 2.81], [7.52, 7.16, 0.87], [2.48, 7.39, 9.77], [8.59, 8.72, 8.5], [5.19, 2.81, 5.8], [2.58, 3.19, 3.67], [5.55, 10.03, 10.14], [3.13, 1.04, 8.02], [3.15, 10.36, 4.55], [8.13, 1.45, 7.77], [4.54, 2.03, 1.41], [2.27, 4.13, 0.23], [0.06, 0.01, 5.73], [8.49, 2.33, 4.22], [0.73, 6.65, 6.78], [5.34, 5.17, 3.03], [7.77, 5.21, 7.57], [2.59, 6.52, 3.93], [8.78, 6.76, 4.27], [8.2, 2.8, 0.4], [5.14, 6.57, 6.19], [10.02, 5.3, 9.78], [0.7, 1.19, 2.45]]}}, "density": {"method": "The volume that VASP's r²SCAN gave after the learned potential's quench.", "known_error": "Against 31 measured amorphous metals it was 3% high on average, and its root-mean-square error in a change was 9%.", "g_per_cm3": 7.26}}